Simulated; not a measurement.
{"formula": "Bi13O20", "space_group": "I23", "property": "surface energy and band edges", "of": {"face": "(1 1 1)", "terminations": ["O, with Bi3O9 at 0.14 Å beneath it as cut", "3 O, with 3 Bi at 0.16 Å, 3 O at 0.31 Å and 3 O at 0.52 Å beneath it as cut"]}, "method": {"name": "r²SCAN on a slab", "program": "dft"}, "notes": ["The cut breaks 10.3 Bi–O (2.12 to 2.58 Å) bonds per nm², for the two new faces together.", "The slab's two sides differ, so its energy and stress are their means, and any pair of numbers is in the order of the terminations.", "The slab is bare and stoichiometric. A learned potential (PET-OMat) chose its cut.", "The values leave out spin–orbit coupling.", "The remaining notes are on the crystal's structure and ground state.", "r²SCAN can choose the wrong magnetic order, or give one to a crystal that really has none."], "caution": "Some of these results are doubtful; see the notes after them.", "structure": {"cell": {"a": 10.322}, "sites": [["Bi", "2a", 0, 0, 0], ["Bi", "24f", 0.016, 0.1772, 0.6789], ["O", "8c", 0.1187, 0.1187, 0.1187], ["O", "8c", 0.3133, 0.3133, 0.3133], ["O", "24f", 0.0091, 0.3665, 0.2584]], "relaxed_in": "r²SCAN", "starting_structure": "a calculated one from the Materials Project", "slab": {"atoms": 198, "thickness_A": 17.9, "surface_cell": {"a": 14.6, "b": 14.6, "gamma": 60.0}}}, "values": {"mean_surface_energy_J_per_m2": null, "ionisation_energy_eV": null, "electron_affinity_eV": null}, "ground_state": {"method": "r²SCAN", "program": "dft", "energy_above_hull_meV_per_atom": 24, "magnetic_order": "ferromagnetic", "kind_of_order_is_decided_in_this_method": false}, "notes_on_the_results": {"notes": ["As cut, the slab has an electric field inside, from a polar cut or from charge that passes between its sides, and it wasn't relaxed. Another termination of this face needn't have one. Such a field tilts a slab's levels, and makes its energy depend on its thickness. So its figures are unreliable, and none is given as a value.", "The remaining notes are on the crystal's structure and ground state.", "The magnetic order is undecided, since the lowest states are too close to rank with confidence.", "The gap depends on the order: in r²SCAN and on the same k-points, another state, with opposed spins and no net moment, has a gap that is 0.06 eV wider.", "Where a spin is spread over several atoms, as here, the gap in r²SCAN was typically about half of HSE06's in our tests."], "on_the_method": {"known_error": "None applies, since it gives no value."}}, "run_times": {"this_property": ["The learned potential PET-OMat, first guess at the structure, which DFT may not use (33 atoms): 8 s on 4 vCPUs (AMD EPYC).", "The learned potential PET-OMat, screening and relaxations of candidate slabs, 6 runs: from 14 s (at most 96 atoms) to 11 min (at most 200 atoms, 7 faces) on 16 vCPUs, summing to 23 min.", "r²SCAN single point, 21 runs (spin-polarised): from 36 s (66 atoms, 4 k-points, cell with vacuum) to 44 min (165 atoms, 8 k-points, cell with vacuum) on 16 vCPUs, summing to 3.6 h.", "r²SCAN single point, 3 runs (33 atoms, spin-polarised): from 68 s (48 k-points) to 7.1 min (80 k-points) on 4 vCPUs, summing to 11 min.", "r²SCAN single point, 2 runs (165 atoms, 28 k-points, spin-polarised, cell with vacuum): 62 to 71 min each on 32 vCPUs (Intel Xeon).", "r²SCAN relaxation in a fixed cell, 6 runs (spin-polarised, cell with vacuum): from 3.1 min (66 atoms, 9 k-points, 7 steps) to 66 min (165 atoms, 6 k-points, 21 steps) on 16 vCPUs, summing to 1.8 h.", "r²SCAN single point with band energies, 4 runs (spin-polarised): from 11 s (33 atoms, 32 k-points, bands at 1 k-point) to 30 min (165 atoms, 8 k-points, bands at 17 k-points, cell with vacuum) on 16 vCPUs (Intel Xeon), summing to 40 min.", "r²SCAN single point with band energies (33 atoms, 3×3×3 k-mesh, bands at 1 k-point, spin-polarised): 37 s on 4 vCPUs (Intel Xeon).", "HSE06 single point with band energies (33 atoms, 3×3×3 k-mesh, bands at 3 k-points, spin-polarised): 2.5 min on 32 vCPUs (Intel Xeon).", "HSE06 single point, 2 runs (66 atoms, 4 k-points, spin-polarised, cell with vacuum): 3.0 to 3.9 min each on 16 vCPUs (AMD EPYC).", "Together these used 177 vCPU-hours.", "These runs were for 7 cuts of its faces together."]}}